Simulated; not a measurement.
{"formula": "K2Hg3V2O8(OH)2", "space_group": "C2/m", "property": "orbital make-up of the electronic states", "method": {"name": "r²SCAN, with Löwdin's projections of the states", "program": "our DFT code", "known_error": "In our tests on 61 crystals, our DFT code and VASP agreed within 0.05 eV on a centre and 1 point on a share nine times in ten, but another choice of orbitals often changes a share by 10 to 60% of itself, and typically moves a centre by 0.1 eV, or by 0.3 for an early metal's d and 0.7 for a metal's p."}, "notes": ["Our DFT code projects the states on free atoms' orbitals, made orthogonal by Löwdin's method, and our own script averages over energy, so counts and shares are approximate.", "A shell's centre is the mean energy of the middle 80% of its filled states, over all its element's atoms, and its marks are the means around their 10% and 90% points. Its count includes its share of the bonds, so a formally empty shell has one too.", "What a shell has below the lowest energy that is counted, as in the 2s bands of N, O and F, is left out, so its count can be short.", "Energies are from the valence-band top, and states are counted down to −12 eV, or −17 for K 3p and Hg 5d. A shell may have gaps between its marks, so its centre is a mean and needn't be a level. Weight in a distant band can pull a mark far out, and the centre too.", "The shares of the highest filled and the lowest empty state are means over any states that are degenerate with them. Those within 0.3 eV can differ, since a flatter band nearby can outweigh that state.", "These states are calculated without spin–orbit coupling, which would split Hg 5d.", "The remaining notes are on the crystal's structure and ground state.", "In our tests on thirteen oxides of pentavalent V, the gap in r²SCAN was from 13% narrower than the measured one to 30% wider, and more often wider."], "caution": "Some of these results are doubtful; see the notes after them.", "structure": {"cell": {"a": 14.53, "b": 7, "c": 5.721, "beta": 97.01}, "sites": [["K", "4i", 0.2399, 0, 0.3243], ["Hg", "2a", 0, 0, 0], ["Hg", "4h", 0, 0.2845, 0.5], ["V", "4i", 0.3657, 0, 0.8604], ["O", "4i", 0.0722, 0, 0.7234], ["O", "4i", 0.2506, 0, 0.8544], ["O", "4i", 0.4111, 0, 0.1433], ["O", "8j", 0.1088, 0.29, 0.2943], ["H", "4i", 0.1397, 0, 0.7809]], "relaxed_in": "r²SCAN", "starting_structure": "a calculated one from the Open Quantum Materials Database"}, "values": {"filled_shells": {"K 3p": {"electrons_per_atom": 6.0, "centre_eV": -11.88, "lower_mark_eV": -12.0, "upper_mark_eV": -11.8}, "Hg 5d": {"electrons_per_atom": 9.8, "centre_eV": -5.31, "lower_mark_eV": -6.5, "upper_mark_eV": -2.8}, "V 3d": {"electrons_per_atom": 3.0, "centre_eV": -3.07, "lower_mark_eV": -4.5, "upper_mark_eV": -2.0}, "O 2p": {"electrons_per_atom": 5.0, "centre_eV": -2.34, "lower_mark_eV": -5.4, "upper_mark_eV": -0.7}, "H 1s": {"electrons_per_atom": 0.3, "centre_eV": -6.38, "lower_mark_eV": -8.0, "upper_mark_eV": -3.6}}, "shares_within_0.3_eV_of_the_valence_band_top_percent": {"O 2p": 73, "Hg 5d": 19, "V 3d": 2, "the rest": 7}, "shares_within_0.3_eV_of_the_conduction_band_bottom_percent": {"V 3d": 37, "O 2p": 14, "Hg 5d": 3, "the rest": 45}, "shares_of_the_highest_filled_state_percent": {"O 2p": 73, "Hg 5d": 20, "V 3d": 1, "the rest": 6}, "shares_of_the_lowest_empty_state_percent": {"V 3d": 33, "O 2p": 13, "Hg 5d": 5, "H 1s": 2, "the rest": 47}}, "ground_state": {"method": "r²SCAN", "program": "our DFT code", "energy_above_hull_meV_per_atom": 27, "magnetic_order": "none"}, "notes_on_the_results": {"notes": ["The highest energy at which K 3p holds most of the states is −11.79 eV, and the next band begins 3.80 eV above that.", "The rest of the states lies in shells that aren't named, such as most elements' outer s, or in no orbital, as between the atoms. At the conduction-band bottom it is so large that the named shells are a poor description. Most metals' empty p shells aren't projected on, so their neighbours' counts and shares take in part of that weight."]}, "run_times": {"this_property": ["Our DFT code, r²SCAN single point with density of states (19 atoms, 80 k-points, 810-point k-mesh for the density of states): 46 s on 16 vCPUs (Intel Xeon)."]}}